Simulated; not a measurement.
{"formula": "TlBiSe2", "space_group": "R-3m", "property": "spin–orbit splittings at the band edges", "method": {"name": "r²SCAN with spin–orbit coupling", "program": "dft", "known_error": "In our tests on 11 semiconductors with no atom heavier than tellurium, r²SCAN's split-off energies were typically 5% under the measured ones (in Carrier and Wei, arXiv:cond-mat/0403409), while its gaps are usually too narrow, and its spin splittings have had only one test against measurement (Sakano et al., arXiv:1205.3005)."}, "notes": ["The bands, and so the gap, were made self-consistent with spin–orbit coupling, with no atom moved.", "The crystal has an inversion, which with time reversal keeps every level twofold, so no band's spins are split.", "The remaining notes are on the crystal's structure and ground state.", "The ground state's two gaps alone don't show whether spin–orbit coupling has inverted the bands.", "Without spin–orbit coupling, the gap in r²SCAN+rVV10 of a compound of Pb, Bi or Po can be far wider than the real one, as it is in PbTe and Bi₂Te₃.", "With spin–orbit coupling a gap in r²SCAN+rVV10 is usually too narrow, unless the bands are inverted, so it needn't be nearer the real one than the gap without."], "caution": "Some of these results are doubtful; see the notes after them.", "values": {"r²SCAN_gap_without_the_coupling_eV": 0.38, "r²SCAN_gap_with_the_coupling_eV": 0.16, "valence_top_at": "Γ", "conduction_bottom_at": "Γ", "valence_spin_splitting_meV": 0, "valence_spin_splitting_coefficient_α_eV_Å": 0, "conduction_spin_splitting_meV": 0, "conduction_spin_splitting_coefficient_α_eV_Å": 0}, "structure": {"cell": {"a": 4.248, "c": 22.634}, "sites": [["Tl", "3a", 0, 0, 0], ["Bi", "3b", 0, 0, 0.5], ["Se", "6c", 0, 0, 0.2396]], "relaxed_in": "r²SCAN+rVV10", "starting_structure": "a calculated one from the Materials Project"}, "ground_state": {"method": "r²SCAN+rVV10", "program": "dft", "energy_above_hull_meV_per_atom": 0, "magnetic_order": "none"}, "notes_on_the_results": {"notes": ["In so narrow a gap the coupling may have inverted the bands, which this calculation doesn't check.", "Without the coupling, neither edge is a threefold level that lies clear of the other bands, so no split-off energy is given."]}, "run_times": {"this_property": ["r²SCAN single point, 2 runs (4 atoms): 5 s (81 k-points) and 6 s (392 k-points) on 4 vCPUs (AMD EPYC).", "r²SCAN single point with band energies, 3 runs (4 atoms, 242 k-points): from 6 s (bands at 3 k-points) to 12 s (bands at 150 k-points) on 4 vCPUs (AMD EPYC), summing to 25 s.", "r²SCAN+SOC single point with band energies (4 atoms, 196 k-points, with a search for the band edges over many further k-points): 8 s on 16 vCPUs (AMD EPYC).", "Together these used 4.5 vCPU-minutes."]}}